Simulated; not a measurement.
{"formula": "Ti5Sn2Sb", "space_group": "Pbam", "property": "relaxed structure and formation energy", "method": {"name": "r²SCAN", "program": "dft", "known_error": "On alloys and other crystals with few anions or none in our tests, it missed measured formation enthalpies by 0.05 eV per atom and volumes by 1.5% on average. Its competing phases and elements may have used any of our builds. Put on one zero, their energies agreed within 0.13 meV per atom in nine of ten, but about one magnetic run in fifty ended in another state."}, "notes": ["A learned potential took the relaxation's first steps, and DFT finished it. No distortion of lower symmetry was looked for, except any that an order of spins or orbitals brings, so the crystal may be unstable against one.", "The values with spin–orbit coupling rest on a further run, with no atom moved and the spins started along c. All the others leave it out.", "The hull is built from a list of measured and predicted phases of these elements, in the same method. Most of those were relaxed by a learned potential and then loosely by DFT, which in a few left the potential's cell as it was.", "In our tests the cohesive energies of 22 transition metals missed by 0.4 eV per atom on average, and a compound carries its elements' errors in proportion.", "The states at the Fermi level are averaged over about 0.1 eV.", "A label such as Ti1 counts that element's sites, in the structure's order.", "The formation energy is relative to ω-Ti (lower in r²SCAN than its usual form), grey Sn and rhombohedral Sb.", "Our list of phases has no other structure of this formula, so none was compared.", "r²SCAN puts grey tin, the reference for Sn, about 0.1 eV per atom too far below white tin, the metal (against the real difference in Mehl et al., arXiv:2010.07168). So a metal's formation energy can be about 0.1 eV too high for each Sn atom, as our fit to measured intermetallics also finds, with a wide scatter. That changes its energy above the hull only where elemental Sn is a competing phase.", "r²SCAN can give a metal moments that are too large, or that the real one lacks, and can choose the wrong order."], "caution": "Some of these results are doubtful; see the notes after them.", "values": {"formation_energy_eV_per_atom": -0.369, "energy_above_hull_meV_per_atom": 90, "cohesive_energy_eV_per_atom": 4.43, "band_gap_eV": 0.0, "states_at_fermi_level_per_eV_per_atom": 0.61, "unenhanced_sommerfeld_coefficient_mJ_per_K2_per_mol_of_atoms": 1.45, "density_g_per_cm3": 6.64, "volume_Å3_per_atom": 18.71, "magnetic_order": "ferromagnetic", "kind_of_order_is_decided_in_this_method": false, "net_moment_μB_per_formula_unit": 1.17, "formation_energy_with_spin_orbit_eV_per_atom": -0.369, "band_gap_with_spin_orbit_eV": 0.0, "states_at_fermi_level_with_spin_orbit_per_eV_per_atom": 0.62, "dimensions_of_bonding": 3, "is_polar": false, "nearest_neighbours_Å": {"Ti–Sb": 2.72, "Ti–Ti": 2.72, "Ti–Sn": 2.78}, "neighbours": {"Ti1": "8 Ti (2 at 2.77, 4 at 3.33 and 2 at 3.48 Å), 2 Sb at 2.89 Å and 4 Sn at 2.94 Å", "Ti2": "8 Ti (5 at 2.77 to 3.00 and 3 at 3.46 to 3.48 Å), 4 Sn (2 at 2.96 and 2 at 3.04 Å) and 2 Sb at 3.07 and 3.22 Å", "Ti3": "2 Sb at 2.72 Å, 7 Ti at 2.72 to 3.46 Å and 4 Sn at 2.78 to 3.07 Å", "Sn": "10 Ti at 2.78 to 3.07 Å", "Sb": "10 Ti at 2.72 to 3.22 Å"}, "shortest_distances_of_other_pairs_Å": {"Sn–Sn": 3.51, "Sn–Sb": 3.62}, "lowest_mixture_of_other_formulas": [{"formula": "Ti10Sn6Sb", "space_group": "P-31m", "share_of_atoms": 0.531, "formation_energy_eV_per_atom": -0.438, "structure_is_by_analogy": true}, {"formula": "Ti2Sb", "space_group": "Cmce", "share_of_atoms": 0.281, "formation_energy_eV_per_atom": -0.551, "structure_is_from": "our own calculations"}, {"formula": "Ti2Sn", "space_group": "P6_3/mmc", "share_of_atoms": 0.188, "formation_energy_eV_per_atom": -0.382, "structure_is_from": "the Materials Project"}], "energy_above_that_mixture_meV_per_atom": 90}, "structure": {"cell": {"a": 5.772, "b": 11.014, "c": 4.71}, "sites": [["Ti", "2a", 0, 0, 0], ["Ti", "4g", 0.1688, 0.2357, 0], ["Ti", "4h", 0.1383, 0.6002, 0.5], ["Sn", "4h", 0.1168, 0.8527, 0.5], ["Sb", "2c", 0, 0.5, 0]], "relaxed_in": "r²SCAN", "before_relaxation": {"source": "a calculated one from the Alexandria database", "space_group": "Pbam", "cell": {"a": 5.78, "b": 11.068, "c": 4.687}, "sites": [["Ti", "2a", 0, 0, 0], ["Ti", "4g", 0.1678, 0.2343, 0], ["Ti", "4h", 0.1385, 0.6029, 0.5], ["Sn", "4h", 0.1193, 0.8545, 0.5], ["Sb", "2c", 0, 0.5, 0]]}}, "notes_on_the_results": {"notes": ["The magnetic order is undecided, since the lowest states are too close to rank with confidence."]}, "run_times": {"relaxation_and_ground_state": ["The learned potential PET-MAD, first guess at the structure, which DFT may not use (16 atoms): 14 s on 4 vCPUs (AMD EPYC).", "r²SCAN single point, 2 runs (16 atoms): 44 s (168 k-points, light settings) and 54 s (36 k-points, spin-polarised) on 4 vCPUs (Intel Xeon).", "r²SCAN single point, 73 runs (spin-polarised): from 10 s to 1.8 min (both of those: 16 atoms, 168 k-points, light settings) on 16 vCPUs, summing to 40 min.", "r²SCAN relaxation, 3 runs (16 atoms, spin-polarised): from 29 s (140 k-points, 6 steps) to 6.0 min (336 k-points, 5 steps) on 16 vCPUs, summing to 7.4 min.", "r²SCAN single point, 7 runs (16 atoms, 168 k-points, spin-polarised, light settings): 78 s to 4.5 min each on 16 vCPUs, summing to 17 min.", "r²SCAN single point with band energies (16 atoms, 336 k-points, bands at 162 k-points, spin-polarised): 40 s on 16 vCPUs (AMD EPYC).", "r²SCAN single point with density of states (16 atoms, 64 k-points, 512-point k-mesh for the density of states, spin-polarised): 27 s on 16 vCPUs (Intel Xeon).", "r²SCAN+SOC single point with density of states (16 atoms, 64 k-points, 512-point k-mesh for the density of states): 4.6 min on 16 vCPUs (Intel Xeon).", "Together these used 19 vCPU-hours."]}}